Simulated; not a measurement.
{"formula": "CaAg4", "space_group": "I4/m", "property": "surface energy and work function", "of": {"face": "(1 2 1)", "termination": "CaAg4, with CaAg4 at 2.47 Å beneath it as cut"}, "method": {"name": "r²SCAN on a slab", "program": "dft", "known_error": "In our r²SCAN tests, work functions were 0.2 eV too low on average and up to 0.7 (37 faces of 16 crystals), and five elements' mean surface energies within 21% of measurement; compounds' are untested."}, "notes": ["The surface stress is rough: in our test on one face of a metal, it went from 0.8 to 1.9 N/m with the mesh and the thickness.", "The cut breaks 22.7 Ag–Ag (2.81 to 3.23 Å) and 15.1 Ca–Ag (3.06 to 3.07 Å) bonds per nm², for the two new faces together.", "The slab is bare and stoichiometric. A learned potential (PET-OMat) chose its cut and starting positions, from which r²SCAN relaxed it, with its middle held. A reconstruction may have been missed, and no other thickness was tried."], "values": {"surface_energy_J_per_m2": 0.78, "work_function_eV": 3.48, "tensile_surface_stress_averaged_over_directions_N_per_m": 1.0, "outer_atoms_move_out_from_slab_middle_A": {"Ag": {"least": -0.16, "greatest": -0.04}, "Ca": 0.26}}, "structure": {"cell": {"a": 6.652, "c": 4.436}, "sites": [["Ca", "2a", 0, 0, 0], ["Ag", "8h", 0.1949, 0.4179, 0]], "relaxed_in": "r²SCAN", "starting_structure": "a calculated one from the Alexandria database", "slab": {"atoms": 30, "thickness_A": 14.8, "surface_cell": {"a": 5.2, "b": 8.0, "gamma": 107.2}}}, "ground_state": {"method": "r²SCAN", "program": "dft", "energy_above_hull_meV_per_atom": 45, "magnetic_order": "none"}, "run_times": {"this_property": ["The learned potential PET-OMat, first guess at the structure, which DFT may not use (5 atoms): 10 s on 4 vCPUs (Intel Xeon).", "The learned potential PET-OMat, screening and relaxations of candidate slabs, 3 runs (at most 112 atoms): from 37 s (1 face) to 3.7 min (15 faces) on 16 vCPUs (AMD EPYC), summing to 5.3 min.", "r²SCAN relaxation in a fixed cell, 5 runs (cell with vacuum): from 14 s (15 atoms, 81 k-points, 4 steps) to 1.9 min (40 atoms, 28 k-points, 5 steps) on 16 vCPUs (AMD EPYC), summing to 4.6 min.", "r²SCAN single point, 6 runs: from 19 s (15 atoms, 169 k-points, cell with vacuum) to 2.1 min (40 atoms, 66 k-points, cell with vacuum) on 16 vCPUs, summing to 5.5 min.", "r²SCAN single point, 3 runs (5 atoms): from 2.3 min (2,079 k-points) to 3.2 min (2,366 k-points) on 4 vCPUs (Intel Xeon), summing to 8.0 min.", "Together these used 4.7 vCPU-hours.", "These runs were for 5 cuts of its faces together."]}}